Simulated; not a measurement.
{"material": "amorphous W₅₆Co₃₉Si₅", "nominal_atomic_percent": {"Co": 39.0, "Si": 5.0, "W": 56.0}, "how_its_cells_were_made": "The learned potential PET-OMat-S 1.0 cooled 6 melts of about 100 atoms (starting temperature 2600 to 3100 K) at 29 to 34 K/ps, with its pressure corrected to DFT's, to 45% of their starting temperature, and then to 300 K in a few ps. VASP, in r²SCAN at one k-point, with collinear spin from a ferromagnetic start, then relaxed each glass's atoms and volume at 0 K. So fast a quench leaves more disorder than a real glass has, and the composition may really crystallise or unmix.", "cell": "Number 1 of 6. One cell's values scatter about the glass's.", "atoms_in_the_cell": {"Co": 38, "Si": 5, "W": 55}, "structure": {"method": "A learned potential's quench, relaxed in r²SCAN by VASP.", "cubic_cell_side_angstrom": 11.058, "positions_angstrom": {"Co": [[4.87, 3.19, 8.2], [3.43, 2.21, 6.38], [5.92, 10.14, 8.32], [3.84, 0.75, 8.71], [1.51, 11.01, 8.29], [2.04, 6.4, 9.89], [2.58, 7.19, 7.78], [2.66, 4.0, 8.92], [7.07, 6.77, 8.41], [4.35, 7.53, 3.13], [8.54, 5.62, 3.58], [5.04, 9.79, 2.61], [0.75, 6.44, 1.13], [9.7, 0.79, 3.07], [10.85, 6.02, 3.42], [10.99, 3.67, 9.58], [2.17, 2.13, 1.41], [2.45, 0.21, 2.97], [0.07, 8.28, 2.32], [6.15, 5.47, 3.43], [3.09, 7.44, 5.49], [1.57, 5.26, 5.11], [2.94, 9.54, 4.5], [5.89, 8.25, 9.84], [6.4, 2.13, 0.61], [10.35, 3.27, 7.25], [0.95, 3.09, 5.29], [1.54, 1.79, 10.04], [4.27, 8.58, 0.56], [11.04, 10.68, 10.05], [6.55, 10.35, 4.91], [1.85, 7.07, 3.49], [5.27, 6.47, 5.37], [9.13, 9.58, 2.4], [8.33, 2.33, 1.94], [1.73, 9.31, 6.62], [3.08, 6.39, 1.28], [10.65, 6.22, 10.09]], "Si": [[5.83, 5.14, 7.6], [5.06, 8.72, 4.99], [0.74, 1.62, 3.33], [8.81, 10.32, 4.6], [7.74, 3.98, 4.7]], "W": [[3.36, 4.99, 6.7], [7.38, 4.55, 1.5], [1.39, 2.39, 7.7], [0.55, 8.37, 8.7], [8.23, 9.63, 9.27], [5.72, 6.63, 1.13], [1.79, 4.24, 0.09], [5.36, 3.68, 5.49], [6.34, 4.41, 10.07], [10.79, 2.18, 0.82], [9.86, 1.34, 8.84], [4.42, 1.11, 1.76], [8.65, 0.28, 0.27], [9.45, 7.84, 4.68], [10.06, 4.65, 1.04], [1.82, 0.55, 5.57], [3.51, 9.18, 9.18], [10.22, 1.39, 5.63], [10.01, 5.1, 5.69], [0.62, 7.34, 5.92], [0.3, 9.91, 4.23], [7.62, 1.6, 4.7], [8.05, 0.2, 7.03], [0.7, 5.41, 7.9], [4.09, 2.48, 10.45], [3.95, 10.23, 6.72], [9.93, 3.38, 3.49], [7.58, 3.06, 7.27], [9.49, 7.3, 7.64], [5.54, 10.73, 10.79], [4.7, 0.73, 4.43], [7.49, 8.73, 6.52], [2.72, 10.97, 0.06], [8.97, 4.91, 8.55], [4.41, 6.12, 9.76], [7.14, 8.92, 0.88], [5.65, 1.21, 6.84], [3.12, 2.69, 3.89], [8.97, 7.08, 1.9], [1.54, 8.51, 11.02], [9.89, 8.65, 11.06], [1.35, 4.27, 2.72], [8.07, 6.61, 10.51], [2.49, 9.01, 2.2], [6.75, 1.46, 9.25], [4.97, 7.7, 7.45], [5.95, 2.84, 3.03], [4.29, 4.1, 1.4], [7.1, 0.12, 2.5], [0.24, 10.67, 1.47], [3.72, 5.28, 3.78], [6.98, 7.97, 3.54], [10.3, 9.93, 6.89], [8.55, 3.05, 10.45], [7.56, 6.11, 5.94]]}}, "density": {"method": "The volume that VASP's r²SCAN gave after the learned potential's quench.", "known_error": "Against 31 measured amorphous metals it was 3% high on average, and its root-mean-square error in a change was 9%.", "g_per_cm3": 15.3}}